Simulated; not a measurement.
{"formula": "Hf2Rh3Ga", "space_group": "P-3m1", "property": "orbital make-up of the electronic states", "method": {"name": "r²SCAN, with Löwdin's projections of the states", "program": "our DFT code", "known_error": "In our tests on 61 crystals, our DFT code and VASP agreed within 0.05 eV on a centre and 1 point on a share nine times in ten, but another choice of orbitals often changes a share by 10 to 60% of itself, and typically moves a centre by 0.1 eV, or by 0.3 for an early metal's d and 0.7 for a metal's p."}, "notes": ["Our DFT code projects the states on free atoms' orbitals, made orthogonal by Löwdin's method, and our own script averages over energy, so counts and shares are approximate.", "A shell's centre is the mean energy of the middle 80% of its filled states, over all its element's atoms, and its marks are the means around their 10% and 90% points. Its count includes its share of the bonds, so a formally empty shell has one too.", "Energies are from the Fermi level, and states are counted down to −12 eV, or −17 for Hf 5d, Ga 4s and Ga 4p. A shell may have gaps between its marks, so its centre is a mean and needn't be a level. Weight in a distant band can pull a mark far out, and the centre too.", "Densities of states are of both spins, and are converged to about 5%, except beside narrow peaks and in dips. Those at the Fermi level are averaged over about 0.1 eV, so beside a steep edge they take in its tail.", "The rest of the states lies in shells that aren't named, such as most elements' outer s, or in no orbital, as between the atoms. Most metals' empty p shells aren't projected on, so their neighbours' counts and shares take in part of that weight.", "These states are calculated without spin–orbit coupling, which would split Hf 5d."], "values": {"filled_shells": {"Hf 5d": {"electrons_per_atom": 2.8, "centre_eV": -3.61, "lower_mark_eV": -5.8, "upper_mark_eV": -1.1}, "Rh 4d": {"electrons_per_atom": 8.3, "centre_eV": -3.38, "lower_mark_eV": -5.0, "upper_mark_eV": -1.7}, "Ga 4s": {"electrons_per_atom": 1.1, "centre_eV": -7.66, "lower_mark_eV": -9.0, "upper_mark_eV": -2.5}, "Ga 4p": {"electrons_per_atom": 2.3, "centre_eV": -3.93, "lower_mark_eV": -6.0, "upper_mark_eV": -0.8}}, "states_at_the_fermi_level_per_eV_per_atom": 0.81, "mean_states_per_eV_per_atom_in_ranges_from_the_fermi_level": {"−1.5 to 0 eV": 0.35, "−0.3 to 0 eV": 0.74, "0 to 0.3 eV": 0.79, "0 to 1.5 eV": 0.75}, "shares_at_the_fermi_level_percent": {"Rh 4d": 55, "Hf 5d": 21, "Ga 4p": 10, "Ga 4s": 1, "the rest": 14}, "states_at_the_fermi_level_per_eV_per_atom_of_its_element": {"Hf 5d": 0.51, "Rh 4d": 0.89, "Ga 4s": 0.047, "Ga 4p": 0.48}}, "structure": {"cell": {"a": 4.49, "c": 11.041}, "sites": [["Hf", "1a", 0, 0, 0], ["Hf", "1b", 0, 0, 0.5], ["Hf", "2d", "1/3", "2/3", 0.1802], ["Rh", "2c", 0, 0, 0.2514], ["Rh", "2d", "1/3", "2/3", 0.422], ["Rh", "2d", "1/3", "2/3", 0.9165], ["Ga", "2d", "1/3", "2/3", 0.6633]], "relaxed_in": "r²SCAN", "starting_structure": "a calculated one from the Alexandria database"}, "ground_state": {"method": "r²SCAN", "program": "our DFT code", "energy_above_hull_meV_per_atom": 66, "magnetic_order": "none"}, "notes_on_the_results": {"notes": ["Within 1.5 eV of the Fermi level the density of states, per eV and atom and averaged over about 0.1 eV, is highest (0.83) at +0.95 eV. Within 1.5 eV of the Fermi level it is lowest (0.098) at −0.80 eV."]}, "run_times": {"this_property": ["Our DFT code, r²SCAN single point with density of states (12 atoms, 324 k-points, 1,734-point k-mesh for the density of states): 40 s on 16 vCPUs (Intel Xeon)."]}}